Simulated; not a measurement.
{"formula": "ScAu5", "space_group": "C2/m", "property": "plasma frequency and Fermi velocity", "method": {"name": "r²SCAN", "program": "The DFT code and BoltzTraP2 26.3.1", "known_error": "In our tests on 28 metals, its plasma frequencies missed the measured ones by 13% in the median and were mostly too high, most of all in the magnets Fe and FeSn, at 1.7 and 2.6 times the measured."}, "notes": ["BoltzTraP2 interpolated the bands from 1418 irreducible k-points. The sums over the Fermi surface are at 300 K, without spin–orbit coupling. The plasma frequency is Drude's, unscreened. All electrons are taken to have one mean free path λ, which isn't calculated. Correlations that make electrons heavier are left out."], "values": {"plasma_frequency_eV": 5.03, "rms_fermi_velocity_1e5_m_per_s": 6.75, "resistivity_times_mean_free_path_1e-16_ohm_m2": 14.0, "lowest_plasma_frequency_eV": 4.8, "highest_plasma_frequency_eV": 5.4, "resistivity_times_mean_free_path_along_best_axis_1e-16_ohm_m2": 12.9, "resistivity_times_mean_free_path_along_worst_axis_1e-16_ohm_m2": 15.4}, "structure": {"cell": {"a": 9.285, "b": 4.053, "c": 5.957, "beta": 106.91}, "sites": [["Sc", "2a", 0, 0, 0], ["Au", "2c", 0, 0, 0.5], ["Au", "4i", 0.3322, 0, 0.1646], ["Au", "4i", 0.3402, 0, 0.6717]], "relaxed_in": "r²SCAN", "starting_structure": "a calculated one from the Alexandria database"}, "ground_state": {"method": "r²SCAN", "program": "dft", "energy_above_hull_meV_per_atom": 63, "magnetic_order": "none"}, "notes_on_the_results": {"notes": ["The plasma frequency is 5.40 eV at 5° from c, 4.86 along b and 4.80 at 5° from the normal to the bc plane, with a root mean square of 5.03. On their own k-mesh, these sums have 0.38 states per eV and atom at the Fermi level.", "The resistivity times λ is 12.9 × 10⁻¹⁶ Ω m² at 5° from the normal to the ab plane, 14.1 along b and 15.4 at 5° from a, with a harmonic mean of 14.0."]}, "run_times": {"this_property": ["r²SCAN single point with band energies, 5 runs (6 atoms, 450 k-points): from 9 s (bands at 218 k-points) to 23 s (bands at 1,418 k-points) on 16 vCPUs (AMD EPYC), summing to 71 s.", "BoltzTraP2, band interpolation and Boltzmann transport, 3 runs (6 atoms, 4 bands): from 11 s (218 irreducible k-points) to 20 s (1,418 irreducible k-points) on 4 vCPUs (AMD EPYC), summing to 43 s.", "Together these used 22 vCPU-minutes."]}}